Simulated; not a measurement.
{"formula": "Be4Si2O7(OH)2", "space_group": "Cmc2_1", "property": "relaxed structure and ground state", "method": {"name": "LDA", "program": "dft", "in_general": "The crystal is relaxed with density functional theory in a plane-wave PAW code, using LDA, the local density approximation, with spin. DFT starts from a learned potential's guess (PET-MAD or PET-OMat) where that lies near the starting structure, and from the starting structure too where the guess goes far. A few collinear magnetic orders are tried wherever a moment survives, and the relaxation keeps the starting symmetry unless such an order lowers it. All this is at 0 K, for perfectly ordered crystals, without zero-point energy, spin–orbit coupling, a Hubbard U or long-range dispersion forces.", "caveats": ["Its PAW files were made for PBE, and in tests two programs' LDA formation energies typically differed by 0.01 eV per atom, and by 0.02 in oxides."]}, "values": {"volume_Å3_per_atom": 8.49, "density_g_per_cm3": 2.74, "formation_energy_eV_per_atom": -2.793, "band_gap_eV": 6.01, "least_direct_gap_eV": 6.22, "magnetic_order": "none"}, "structure": {"cell": {"a": 8.595, "b": 14.894, "c": 4.51}, "sites": [["Be", "8b", 0.1693, 0.0551, 0], ["Be", "8b", 0.1715, 0.2781, 0.4949], ["H", "4a", 0, 0.1419, 0.7842], ["H", "4a", 0, 0.1931, 0.2713], ["Si", "8b", 0.1745, 0.3874, 0.9962], ["O", "4a", 0, 0.0976, 0.9469], ["O", "4a", 0, 0.2372, 0.4355], ["O", "4a", 0, 0.421, 0.9275], ["O", "8b", 0.2031, 0.2896, 0.8456], ["O", "8b", 0.2023, 0.0425, 0.3509], ["O", "8b", 0.2055, 0.3761, 0.349]], "relaxed_in": "LDA", "starting_structure": "a measured one from the Crystallography Open Database", "before_relaxation": {"space_group": "Cmc2_1", "cell": {"a": 8.713, "b": 15.268, "c": 4.568}, "sites": [["Be", "8b", 0.1726, 0.0525, 0], ["Be", "8b", 0.1736, 0.2798, 0.4947], ["H", "4a", 0, 0.1325, 0.7968], ["H", "4a", 0, 0.2006, 0.2641], ["Si", "8b", 0.1749, 0.3859, 0.9978], ["O", "4a", 0, 0.0876, 0.9416], ["O", "4a", 0, 0.2447, 0.4315], ["O", "4a", 0, 0.4153, 0.9354], ["O", "8b", 0.2062, 0.2909, 0.845], ["O", "8b", 0.2095, 0.043, 0.3503], ["O", "8b", 0.2101, 0.3757, 0.3438]]}}, "measured": ["Measured at an unlisted temperature: a = 8.713 Å, b = 15.268 Å and c = 4.568 Å (Downs and Ross, American Mineralogist 72, 979, 1987; COD 9001104). The relaxed volume is 5.0% smaller. In the measured cell, the relaxed fractional coordinates put every atom within 0.16 Å of its measured place."], "notes_on_the_results": {"notes": ["Relaxed Be₄Si₂O₇(OH)₂: space group Cmc2_1, 34 atoms in the primitive cell, 8.49 Å³ per atom, 2.74 g/cm³", "Neighbours: Be1 and Be2 have 4 O at 1.60 to 1.63 Å [BeO₄ tetrahedron, angles 106 to 117°]. H1 and H2 have 1 O at 0.99 Å, and face 1 O at 2.04 to 2.12 Å (O–H···O 177 to 180°). Si has 4 O (1 at 1.61, 1 at 1.62 and 2 at 1.63 Å) [SiO₄ tetrahedron]. O1 and O2 have 1 H at 0.99 Å and 2 Be at 1.60 to 1.62 Å (Be–O–Be 130 to 131°). O3 has 2 Si at 1.61 Å (137° apart). O4, O5 and O6 have 2 Be at 1.61 to 1.63 Å and 1 Si at 1.62 to 1.63 Å. The shortest Be–Si distance is 2.75 Å, Be–Be 2.76 Å and Si–Si 3.00 Å.", "Formation energy: −2.793 eV per atom, from hcp Be (space group P6_3/mmc), H₂ molecules, Si (space group Fd-3m) and O₂ molecules.", "Magnetism: no moments survive from a start with parallel spins.", "Band gap (LDA): 6.01 eV, indirect, from a point near k = (0.5, 0.06, 0.44) to Γ. The least direct gap is 6.22 eV, at Γ. Here k is in the reciprocal axes of the conventional cell."]}, "run_times": {"this_calculation": ["The learned potential PET-MAD, first guess at the structure, which DFT may not use (34 atoms): 13 s on 4 vCPUs (AMD EPYC).", "LDA single point, 2 runs (34 atoms): 11 s (32 k-points, spin-polarised) and 18 s (144 k-points) on 4 vCPUs (AMD EPYC).", "LDA relaxation (34 atoms, 32 k-points, 7 steps): 12 s on 4 vCPUs (AMD EPYC).", "LDA single point with band energies (34 atoms, 32 k-points, bands at 65 k-points): 9 s on 16 vCPUs (AMD EPYC).", "LDA single point with band energies, 2 runs (34 atoms, 32 k-points): 11 s (bands at 15 k-points) and 12 s (bands at 25 k-points) on 4 vCPUs (AMD EPYC).", "Together these used 7.5 vCPU-minutes."]}}